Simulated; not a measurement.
{"formula": "Rh6CuGa5", "space_group": "Cmmm", "property": "Bader charges", "method": {"name": "r²SCAN, with Bader's analysis of the density", "program": "our DFT code", "known_error": "In our tests on over 100 crystals, our DFT code's and VASP's mean charges of an element differed by 0.01 e in the median, and by about 0.3 e at most, in perchlorates, where our DFT code's match a calculation with all the electrons."}, "notes": ["A Bader charge is not an oxidation state: in a salt it's usually smaller, and in an alloy it also counts how the atoms share the space.", "Our own script averages the atoms' charges, and gives any maximum of the density on a bond between two like atoms of a non-metal or metalloid to those atoms.", "Electrons between the atoms, as in an electride, count as an atom's unless the density has a maximum there."], "structure": {"cell": {"a": 4.221, "b": 12.68, "c": 5.982}, "sites": [["Rh", "4k", 0, 0, 0.2564], ["Rh", "8n", 0, 0.331, 0.2499], ["Cu", "2b", 0.5, 0, 0], ["Ga", "2c", 0.5, 0, 0.5], ["Ga", "4i", 0, 0.1605, 0], ["Ga", "4j", 0, 0.1672, 0.5]], "relaxed_in": "r²SCAN", "starting_structure": "a calculated one from the Alexandria database"}, "values": {"mean_charges_e": {"Rh": -0.6, "Cu": 0.22, "Ga": 0.68}, "mean_basin_volumes_Å3": {"Rh": 16.0, "Cu": 10.6, "Ga": 10.7}}, "ground_state": {"method": "r²SCAN", "program": "our DFT code", "energy_above_hull_meV_per_atom": 0, "magnetic_order": "none"}, "run_times": {"this_property": ["Our DFT code, r²SCAN single point with Bader charges (12 atoms, 540 k-points): 60 s on 4 vCPUs (AMD EPYC)."]}}